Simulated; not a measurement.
{"property": "binding of a point defect to a dislocation", "host": "C", "host_structure": "diamond-cubic", "dislocation": "30° Shockley partial", "burgers_vector": "1/6⟨112⟩, 1.45 Å long", "line": "⟨110⟩", "glide_plane": "{111}", "form": "glide set, with its core atoms paired along the line", "defect": "S in place of C", "series": ["Substitutes for C, and its vacancy, at the 30° Shockley partial in diamond, by defect", "S in place of C at the dislocations of diamond, by dislocation", "Substitutional S at the 30° Shockley partial in diamond-cubic elements, by host"], "definition": "The defect's energy in the perfect crystal less that at its best place found at the core, each over the same cell without it, so that a positive value means attraction. The defect is defined by the atoms added and removed, and may take any shape. The main value has the Fermi level at the middle of each method's own gap, and on each side the charge that HSE06 makes stable there, among those found. The cores' own bands keep their filling.", "cell": "A periodic cell of 576 atoms, 10.1 Å long along the line, has two straight dislocations of opposite sign, joined by a ribbon of intrinsic stacking fault. Each lies 11 Å from the nearest other, and the cell was strained to cancel its mean stress, except along the line. One dislocation takes the defect.", "method": "Plane-wave PAW DFT in our DFT code, at 0 K, with no vibrations or spin–orbit coupling. Every run has a cutoff of 330 eV (the middle of its fade, and below the program's default for many elements) and Gaussian smearing of 0.01 eV. r²SCAN relaxed the structures, at its own lattice. The values in HSE06 and a dielectric-dependent r²SCAN hybrid (17.3% exact exchange, which is 1/ε∞ in r²SCAN) are single points on those. Each supercell's energy follows our DFT code's search for lower electronic states, magnetic ones included. The reference is a perfect supercell of 576 atoms with the same length along the line. Forces are under 0.02 eV/Å, at the k-point (¼, ¼, ¼). Charged cells have Kumagai and Oba's correction, with r²SCAN's static permittivity (a mean of 5.8), and the two cells are aligned by the potential at the atoms farthest from the cores. A charge counts only where our own test finds its carriers bound to the defect, and not spread through the cell or along a core. A carrier that only a hybrid's own relaxation would trap is missed.", "search": "At the core the learned potential PET-MAD made 79 relaxations, from unlike sites and from random leaps. At each charge of the main search another learned potential relaxed 56 starts. DFT relaxed 22 structures: the lowest of those and some sites picked for their strain or bonding, and at other charges its own lowest and some with a bond opened. The perfect crystal was searched likewise, with 11 in DFT.", "known_errors": "This kind of calculation missed its small check against measurements. In Si, r²SCAN binds neutral O 44% and neutral B 90% more strongly than measured, and neutral Au 53% more weakly, though measurements average over sites. A weaker check of sites, mostly against images of nitride alloys, passed with 9 of 10: in eight cases in GaN, AlN and diamond (four from one experiment) r²SCAN puts the solute on the observed side of the core, as its size alone would, and in GaN it picks the dislocation that gathers more Al, but not the one that gathers more Mg. Binding energies in other hosts, and the charge levels, are unchecked. In 15 repeats, a cell with 1.8 times the atoms changed r²SCAN's binding by 0.025 eV (3%) on average, and by up to 0.08 eV (20%) for a charged dopant in GaAs. In 5, a longer line changed it by 0.016 eV (1%) on average. In 29 random cases, two searches from different seeds, one twice as wide and neither with exchanges of atoms, gave main values within 0.05 eV in 25. For a vacancy and an interstitial in SiC they differed by 0.6 and 0.7 eV (19 and 66%). In 6 cases the energy at some charge differed by over 0.1 eV, so the other charges and the levels are less sure. On 67 bindings in 14 semiconductors, r²SCAN in VASP differed by 0.024 eV (2%) on average, and at most by 0.18 eV (43%), for Cu in InP. That leaves out five in which VASP ended in another spin state, and those in which it gave no value. In 58 tests of r²SCAN, PBEsol and RPBE on small cells, these settings gave forces within 0.5% of those at 600 eV with the default cores.", "charge": {"at_the_core": 0, "in_the_perfect_crystal": 1}, "binding_energy_eV": {"r²SCAN": 3.82, "HSE06": 3.78, "dielectric-dependent r²SCAN hybrid": 3.8}, "by_charge": {"+2": {"r²SCAN at the core": "4 C at 1.65–1.84 Å, 0.0 μB", "r²SCAN in the perfect crystal": "4 C at 1.70 Å, 0.0 μB", "binding_eV": {"r²SCAN": 1.25, "HSE06": 1.22}}, "+1": {"r²SCAN at the core": "4 C at 1.73–1.84 Å, 1.0 μB", "r²SCAN in the perfect crystal": "4 C at 1.69–1.81 Å, 1.0 μB", "binding_eV": {"r²SCAN": 2.94, "HSE06": 2.95}}, "0": {"r²SCAN at the core": "4 C at 1.74–1.90 Å, 0.0 μB", "r²SCAN in the perfect crystal": "4 C at 1.72–1.74 Å, 0.0 μB", "binding_eV": {"r²SCAN": 4.81, "HSE06": 4.79}}, "−1": {"r²SCAN at the core": "4 C at 1.73–2.09 Å, 1.0 μB, but not stable while the clean core is neutral, so the core itself may hold these carriers", "r²SCAN in the perfect crystal": "4 C at 1.71–1.81 Å, 1.0 μB"}, "−2": {"r²SCAN at the core": "4 C at 1.60–1.80 Å, 0.0 μB, but not stable while the clean core is neutral, so the core itself may hold these carriers", "r²SCAN in the perfect crystal": "leaves electrons in a band"}}, "charge_levels": {"about": "Transitions between the charges that count, in eV above the perfect crystal's valence edge, so with no shallow, hydrogen-like ones. HSE06 has only the charges that r²SCAN makes stable, or nearly so, in or near its gap, at the core or in the crystal. The core's are given only within the window in which the clean core stays neutral, as judged by the clean array's bands and by opening a bond to trap two carriers. Here it's narrowed by a deeper trap, which separate runs found by relaxing a guest's charged form without the guest.", "r²SCAN": {"crystal's_gap": 4.38, "in_the_perfect_crystal": {"+2/+1": 1.86, "+1/0": 3.19}, "window": [0.07, 3.77], "at_the_core": {"+2/+1": 0.17, "+1/0": 1.31}, "binding_eV_with_the_Fermi_level_at_the_window's_ends": [1.25, 4.81]}, "HSE06": {"crystal's_gap": 5.29, "in_the_perfect_crystal": {"+2/+1": 2.43, "+1/0": 3.66, "0/−1": 5.24}, "window": [0.07, 4.58], "at_the_core": {"+2/+1": 0.7, "+1/0": 1.82}, "binding_eV_with_the_Fermi_level_at_the_window's_ends": [1.22, 4.79]}}, "structures_in_r²SCAN": {"about": "Of the main states. Atoms are given in Å from the guest, with z along the line, and at the core y normal to {111}. The crystal's nearest neighbours are 1.54 Å apart. A Löwdin charge depends on its basis, and suits only a comparison of the two places.", "clean_core": {"period_ang": 5.03, "in_5.03_ang_of_line": {"rings_of_3_4_5_or_7_atoms": {"5": 3}, "atoms_without_their_four_usual_neighbours": {}}, "shortest_and_longest_bonds_ang": {"C–C": [1.47, 1.71]}, "least_and_greatest_bond_angle_deg": [91, 125]}, "at_the_core": {"ang_from_the_core's_middle": 1.0, "side": "the extra half-plane's (compressed)", "clean_site's_Voronoi_volume_percent_over_the_crystal's": 9.2, "clean_site's_neighbours": {"C": 4}, "electron's_potential_energy_at_the_clean_site_over_the_far_atoms'_eV": -0.09, "nearest_atoms": "4 C at 1.74–1.90 Å", "ang_off_its_site": 0.33, "host_atoms_that_moved_over_0.3_bonds": 0, "Lowdin_charge_e": 0.99, "moment_added_to_the_cell_muB": 0.0, "atoms": ["S 0.00 0.00 0.00", "C -0.09 -1.73 0.11", "C -1.18 0.40 1.22", "C 1.24 0.58 -1.09", "C -1.09 0.50 -1.47", "C 1.09 2.03 -0.53", "C -0.36 -0.09 2.43", "C -1.13 1.95 1.02", "C 0.67 -2.15 -1.09", "C 2.46 -0.10 -0.74", "C 0.32 2.43 0.87", "C -0.30 -0.05 -2.67", "C 0.65 -2.18 1.45", "C -1.60 -2.18 0.04", "C 0.98 0.54 2.50", "C -1.12 2.01 -1.54"]}, "in_the_perfect_crystal": {"nearest_atoms": "4 C at 1.69–1.81 Å", "ang_off_its_site": 0.15, "host_atoms_that_moved_over_0.3_bonds": 0, "Lowdin_charge_e": 1.29, "moment_added_to_the_cell_muB": 1.0, "guest's_Hirshfeld_moment_muB": 0.34, "charge_correction_eV": 0.2, "atoms": ["S 0.00 0.00 0.00", "C -1.55 -0.64 0.15", "C 0.08 1.68 0.15", "C 0.91 -0.64 -1.27", "C 0.86 -0.61 1.48", "C 0.08 -0.06 -2.44", "C -2.16 -0.06 -1.15", "C -0.66 2.05 -1.15", "C -1.42 -2.15 0.13", "C 1.55 2.05 0.13", "C -2.16 -0.06 1.41", "C -0.67 2.05 1.41", "C 0.82 -2.15 -1.16", "C 2.30 -0.06 -1.16", "C 0.07 -0.05 2.66", "C 0.81 -2.13 1.39", "C 2.28 -0.05 1.39"]}}, "run_times": ["r²SCAN relaxation of the host alone in the dipole's cell, with a search for lower electronic states, in our DFT code (576 atoms): 303 s on 8 vCPUs (AMD EPYC).", "a search of a defect's sites and shapes, with the learned potential PET-MAD, 2 runs (576 atoms): 457 to 635 s each on 16 vCPUs (AMD EPYC).", "r²SCAN relaxation of the defect in the dipole's cell, with a search for lower electronic states, in our DFT code, 22 runs (576 atoms): 15 to 34 s each on one H100.", "relaxations with a learned potential, and not DFT, 10 runs (576 atoms): 6 to 19 s each on one shared H100.", "r²SCAN relaxation of the host after the guest has left, in the dipole's cell, with a search for lower electronic states, in our DFT code (576 atoms): 15 s on one H100.", "HSE06 single point of the defect in the dipole's cell, with a search for lower electronic states, in our DFT code, 5 runs (576 atoms): 22 to 26 s each on one H100.", "HSE06 single point of the host alone in the dipole's cell, with a search for lower electronic states, in our DFT code (576 atoms): 27 s on one H200.", "r²SCAN relaxation of carriers that the clean core traps, in the dipole's cell, with a search for lower electronic states, in our DFT code, 2 runs (576 atoms): 332 to 744 s each on 8 vCPUs (AMD EPYC).", "dielectric-dependent r²SCAN hybrid single point of the defect in the dipole's cell, with a search for lower electronic states, in our DFT code (576 atoms): 29 s on one H100.", "dielectric-dependent r²SCAN hybrid single point of the host alone in the dipole's cell, with a search for lower electronic states, in our DFT code (576 atoms): 30 s on one H200.", "r²SCAN relaxation of the host alone in the perfect supercell, with a search for lower electronic states, in our DFT code (576 atoms): 261 s on 8 vCPUs (AMD EPYC).", "r²SCAN relaxation of the defect in the perfect supercell, with a search for lower electronic states, in our DFT code, 11 runs (576 atoms): 14 to 47 s each on one H100.", "HSE06 single point of the defect in the perfect supercell, with a search for lower electronic states, in our DFT code, 4 runs (576 atoms): 22 to 26 s each on one H100.", "HSE06 single point of the host alone in the perfect supercell, with a search for lower electronic states, in our DFT code (576 atoms): 25 s on one H200.", "dielectric-dependent r²SCAN hybrid single point of the defect in the perfect supercell, with a search for lower electronic states, in our DFT code (576 atoms): 30 s on one H100.", "dielectric-dependent r²SCAN hybrid single point of the host alone in the perfect supercell, with a search for lower electronic states, in our DFT code (576 atoms): 42 s on one H200."]}